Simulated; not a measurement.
{"material": "amorphous In₈Ga₅Te₈₇", "nominal_atomic_percent": {"Ga": 5.0, "In": 8.0, "Te": 87.0}, "how_its_cells_were_made": "A learned potential (a NEP) cooled 6 melts of about 100 atoms (starting temperature 1200 K) at 0.7 K/ps, under 0.3 GPa, and another, PET-MAD, annealed them. VASP, in r²SCAN+rVV10 without spin, then relaxed each glass's atoms and volume at 0 K. The melts were cooled under a load, which was chosen to bring six trial glasses near their measured densities. So fast a quench leaves more disorder than a real glass has, and the composition may really crystallise or unmix.", "cell": "Number 6 of 6. One cell's values scatter about the glass's.", "atoms_in_the_cell": {"Ga": 5, "In": 7, "Te": 85}, "structure": {"method": "A learned potential's quench, last relaxed in r²SCAN+rVV10 by our DFT code.", "cubic_cell_side_angstrom": 15.082, "positions_angstrom": {"Ga": [[14.7, 1.3, 3.27], [11.65, 7.91, 13.89], [13.35, 12.98, 2.17], [12.54, 10.41, 10.42], [6.78, 1.66, 7.99]], "In": [[12.81, 12.79, 6.79], [13.91, 11.48, 13.98], [2.13, 12.55, 4.95], [9.27, 10.09, 4.26], [8.0, 13.03, 13.73], [0.19, 8.06, 12.03], [0.24, 9.32, 7.79]], "Te": [[6.19, 8.89, 0.5], [7.67, 6.47, 9.59], [3.88, 2.92, 14.62], [11.59, 13.25, 4.15], [7.65, 7.83, 3.74], [8.69, 14.75, 11.48], [3.75, 11.28, 7.05], [1.39, 14.35, 14.59], [5.86, 4.04, 5.18], [5.41, 14.19, 13.32], [1.25, 10.64, 12.58], [13.13, 4.65, 12.57], [1.72, 2.27, 11.68], [10.21, 3.74, 5.99], [0.33, 3.79, 0.17], [14.89, 2.43, 9.64], [9.66, 1.66, 13.16], [2.35, 7.5, 7.27], [10.68, 9.26, 6.7], [7.9, 10.61, 11.8], [7.1, 4.9, 14.36], [9.06, 2.4, 9.03], [8.9, 3.07, 2.31], [1.91, 6.88, 1.62], [7.7, 11.21, 1.0], [6.53, 2.02, 13.97], [4.33, 8.96, 9.15], [7.83, 3.96, 11.04], [3.85, 12.82, 0.08], [14.11, 7.3, 14.44], [11.43, 13.81, 10.58], [4.83, 3.45, 8.21], [7.56, 8.23, 13.16], [13.11, 4.81, 2.48], [10.75, 6.05, 12.21], [12.4, 13.71, 14.87], [3.92, 6.76, 3.46], [2.01, 10.47, 3.05], [14.03, 1.36, 14.63], [1.22, 5.36, 8.79], [10.26, 7.68, 1.02], [12.48, 2.41, 11.03], [14.1, 12.48, 10.72], [0.61, 14.04, 2.66], [3.35, 6.87, 14.32], [5.49, 14.86, 9.32], [9.24, 14.17, 1.01], [7.22, 1.57, 5.42], [7.26, 6.77, 6.37], [0.48, 13.89, 7.1], [5.22, 2.94, 11.33], [5.58, 12.81, 2.94], [11.79, 5.47, 7.55], [12.47, 1.61, 1.92], [3.77, 1.44, 2.04], [13.57, 8.1, 9.75], [4.19, 14.5, 4.71], [1.52, 3.12, 2.68], [11.41, 10.32, 12.85], [3.15, 1.33, 7.52], [1.85, 14.61, 11.81], [1.98, 5.99, 11.41], [1.57, 11.77, 8.76], [5.34, 11.2, 10.87], [14.25, 1.75, 5.8], [11.44, 0.11, 7.96], [13.73, 10.28, 5.73], [13.77, 10.4, 1.66], [3.56, 9.68, 14.17], [6.55, 4.57, 2.44], [7.1, 0.74, 1.81], [4.62, 9.56, 3.45], [13.75, 7.31, 3.75], [8.01, 9.12, 7.79], [7.15, 12.7, 8.79], [4.93, 6.61, 10.6], [10.72, 10.4, 1.62], [1.69, 3.14, 5.92], [7.19, 11.9, 5.18], [11.28, 1.0, 4.93], [10.79, 11.43, 8.68], [10.58, 5.33, 3.69], [14.12, 6.02, 6.19], [8.77, 13.83, 6.56], [9.82, 4.6, 14.8]]}}, "density": {"method": "The volume that VASP's r²SCAN+rVV10 gave after the learned potential's quench.", "known_error": "It was about 4% under the measured density in 32 chalcogenide glasses and films.", "g_per_cm3": 5.81}, "thermal_conductivity": {"method": "Calculated by the harmonic theory of Allen and Feldman, in r²SCAN+rVV10 without spin, by our plane-wave PAW DFT code. That relaxed the cell's atoms again at its volume, to 0.003 eV/Å, and found its force constants by perturbation theory, at 420 eV and Γ. They were interpolated to 4×4×4 wavevectors. The long-ranged forces of the Born charges are left out in this cell, and the levels there are smeared by 0.05 eV. A mode's diffusivity sums its couplings to the others by the heat flux, and we gave that sum's delta function a Gaussian's standard deviation of 0.27 meV, which is four spacings of the lower half of the modes. The modes have Bose–Einstein statistics, and the structure is frozen at every temperature. Anharmonicity, the long free paths of sound waves, any electrons' heat and a film's interfaces are left out.", "known_error": "It usually reads low, and it failed its check on changes. For about 35 chalcogenide glasses and films at room temperature, it gave a median of about 0.75 of the measured value, and 0.6 to 1.15 for eight in ten. Most bulk selenides read about 0.7, as did Ge₂Sb₂Te₅, the best-measured film, while one laboratory's films and two Te-rich glasses mostly read high. It followed the changes among bulk Ge–Ga–Se glasses, but among like tellurides it did worse than assuming none. Other temperatures are unchecked, and many such glasses soften or crystallise below 600 K.", "at_300_k_w_per_m_k": 0.144, "along_x_y_and_z_at_300_k_w_per_m_k": [0.139, 0.142, 0.151], "by_temperature_w_per_m_k": {"100 K": 0.136, "150 K": 0.141, "200 K": 0.143, "250 K": 0.144, "300 K": 0.144, "400 K": 0.145, "500 K": 0.145, "600 K": 0.145}, "notes_on_the_results": {"cautions": ["Its response to a field was very uneven, or off by over 10% by the program's estimate, so it was run again without the field."]}}, "run_times": ["r²SCAN+rVV10 relaxation, perturbation theory with a field and Allen–Feldman sums in our DFT code (97 atoms): 5,988 s on 16 vCPUs (AMD EPYC).", "r²SCAN+rVV10 relaxation, perturbation theory and Allen–Feldman sums in our DFT code (97 atoms): 4,553 s on 16 vCPUs (AMD EPYC)."]}